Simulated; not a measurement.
{"formula": "CaSbO2Cl", "space_group": "Cmcm", "property": "refractive index and optical absorption", "method": {"name": "r²SCAN by independent particles, moved to HSE06's gap, without excitons, local fields, phonons or spin–orbit coupling", "program": "dft", "known_error": "In our tests on 54 crystals with direct gaps over 1.2 eV, it missed the refractive index measured below the gap by 3% on average, while Abbe numbers were about a quarter too high, and absorption near the edge was often only half the measured."}, "notes": ["If p, d or f levels of Sb form a band edge, spin–orbit coupling mixes them, which can brighten a weak or forbidden transition, though not one that parity forbids, and can shrink the spread between polarisations.", "Coordinates of k are in the reciprocal axes of the conventional cell.", "The remaining notes are on the crystal's structure and ground state.", "The gap in r²SCAN is typically 20 to 30% too narrow, by our tests."], "caution": "The crystal's structure or ground state is in some doubt; see the notes after the results.", "values": {"refractive_index_at_long_wavelengths": 2.02, "electronic_permittivity": 4.08, "refractive_index_at_589_nm": 2.07, "refractive_index_at_589_nm_by_polarisation": {"along a": 2.1, "along b": 2.0, "along c": 2.11}, "birefringence_at_long_wavelengths": 0.107, "birefringence_at_589_nm": 0.114, "abbe_number": 28, "onset_of_direct_absorption_at_1_per_μm_eV": 4.85, "onset_above_band_gap_eV": 0.47, "onset_of_direct_absorption_at_10_per_μm_eV": 5.23, "direct_absorption_at_589_nm_per_μm": 0, "efficiency_of_an_ideal_solar_cell_0.5_μm_thick_by_direct_absorption_percent": 0.0}, "structure": {"cell": {"a": 5.518, "b": 11.613, "c": 5.377}, "sites": [["Ca", "4c", 0, 0.1104, 0.25], ["Sb", "4c", 0, 0.4182, 0.25], ["O", "8e", 0.2683, 0, 0], ["Cl", "4c", 0, 0.758, 0.25]], "relaxed_in": "r²SCAN", "starting_structure": "a calculated one from the Open Quantum Materials Database"}, "ground_state": {"method": "r²SCAN", "program": "dft", "energy_above_hull_meV_per_atom": 11, "magnetic_order": "none"}, "notes_on_the_results": {"notes": ["Every transition is moved up by 0.61 eV, which makes the least direct gap 4.51 eV, as in HSE06. The band gap in HSE06 is 4.38 eV, and without phonons nothing is absorbed between the two.", "The transition across r²SCAN's least direct gap, at the zone-boundary point k = (0.5, 0.5, 0), is forbidden or nearly so: its Kane energy 2|p|²/m is under 0.01 eV. The first transition at that point whose mean Kane energy is 1 eV or more lies 0.84 eV higher.", "Direct absorption that is under 1 per μm, but can still matter in a thick piece, begins at the least direct gap of 4.51 eV.", "Some polarisation reaches 1 per μm at 4.69 eV, and at 5.15 eV all of them do, a spread of 0.46 eV. By axis, it is first reached at 5.15 eV along a, 5.11 eV along b and 4.69 eV along c.", "Up to 12 eV, the mean ε₂, smoothed by 0.1 eV, has peaks of 4.9 at 5.8 eV and 6.1 at 7.3 eV.", "The onsets share the error of HSE06's gap. In our tests on crystals other than halides to which it gave 4 to 6 eV, HSE06 missed 14 measured band gaps by 0.4 eV on average, nearly always too narrow, and 28 edges of absorption by as much, either way.", "The remaining notes are on the crystal's structure and ground state.", "The crystal lies 11 meV per atom above another structure of this formula, one from OQMD in space group P2_1/m."]}, "run_times": {"this_property": ["HSE06 single point with band energies (10 atoms, 36 k-points, bands at 5 k-points): 13 s on 16 vCPUs (Intel Xeon).", "r²SCAN single point with independent-particle optics (10 atoms, 96 k-points, 48-point k-mesh for the optics, 90 bands, k·p interpolation between the k-points): 53 s on 4 vCPUs (Intel Xeon).", "r²SCAN single point with independent-particle optics (10 atoms, 96 k-points, 1 k-point for the optics, 30 empty bands): 17 s on 4 vCPUs (Intel Xeon).", "Together these used 8.1 vCPU-minutes."]}}